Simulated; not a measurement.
{"material": "amorphous In₆₂Al₃₈ oxide", "nominal_atomic_percent": {"Al": 15.2, "In": 24.8, "O": 60.0}, "how_its_cells_were_made": "The learned potential PET-MAD-S 1.6 cooled 6 melts of about 100 atoms (starting temperature 3400 to 3900 K) at 74 to 85 K/ps, with its pressure corrected to DFT's, to 45% of their starting temperature, and then to 300 K in a few ps. VASP, in r²SCAN+rVV10 without spin, then relaxed each glass's atoms and volume at 0 K. Springs kept the hot anions from pairing. So fast a quench leaves more disorder than a real glass has, and the composition may really crystallise or unmix.", "cell": "Number 3 of 6. One cell's values scatter about the glass's.", "atoms_in_the_cell": {"Al": 15, "In": 25, "O": 60}, "structure": {"method": "A learned potential's quench, last relaxed in r²SCAN+rVV10 by our DFT code.", "cubic_cell_side_angstrom": 10.649, "positions_angstrom": {"Al": [[4.6, 5.6, 6.79], [8.64, 2.19, 10.31], [3.98, 8.27, 7.45], [4.08, 0.73, 6.8], [1.83, 9.29, 10.07], [2.11, 3.4, 7.28], [4.51, 9.86, 1.55], [4.8, 5.62, 9.51], [0.34, 3.43, 4.65], [0.42, 1.33, 9.09], [4.0, 4.51, 1.52], [7.14, 4.0, 5.28], [10.56, 0.44, 1.09], [6.24, 7.54, 1.1], [8.89, 2.35, 3.13]], "In": [[7.8, 10.03, 1.15], [6.45, 3.27, 8.51], [6.08, 10.4, 9.07], [1.59, 6.65, 8.71], [3.81, 3.57, 4.73], [9.56, 9.79, 3.87], [7.42, 4.76, 0.91], [6.15, 1.0, 4.18], [6.91, 9.22, 6.16], [9.33, 9.4, 8.66], [2.05, 6.35, 5.13], [3.44, 2.21, 9.89], [2.85, 1.73, 2.54], [2.76, 7.05, 1.59], [9.9, 7.46, 0.74], [10.01, 4.04, 8.13], [8.11, 6.67, 3.42], [5.97, 1.98, 1.33], [1.37, 9.52, 6.65], [7.51, 6.86, 8.52], [4.97, 6.95, 3.87], [8.86, 1.34, 6.52], [9.7, 6.6, 5.99], [0.48, 4.16, 1.24], [1.8, 9.58, 3.06]], "O": [[9.65, 7.77, 4.23], [8.52, 8.12, 7.05], [3.39, 9.77, 6.48], [2.67, 3.37, 1.08], [9.12, 0.29, 10.49], [6.41, 6.05, 2.33], [4.48, 0.9, 8.5], [3.72, 5.31, 3.1], [4.16, 0.94, 0.73], [1.04, 6.14, 0.77], [4.75, 2.41, 3.24], [6.03, 5.46, 7.93], [5.87, 9.32, 0.23], [7.81, 8.13, 1.83], [5.6, 0.42, 6.01], [9.71, 2.08, 4.79], [7.76, 10.58, 7.8], [6.63, 7.87, 4.61], [2.79, 9.05, 0.86], [5.69, 8.61, 7.86], [1.35, 4.64, 8.61], [0.74, 10.02, 4.8], [0.45, 8.19, 9.69], [10.54, 9.23, 1.75], [2.42, 7.64, 3.55], [2.68, 8.75, 8.64], [6.28, 6.41, 10.31], [1.87, 2.15, 8.59], [10.22, 3.51, 2.94], [8.38, 8.15, 9.96], [0.06, 0.03, 7.74], [9.5, 2.07, 8.53], [0.52, 3.24, 6.51], [8.14, 3.93, 9.7], [5.48, 3.88, 0.86], [4.81, 8.07, 2.06], [9.11, 0.64, 2.44], [4.1, 7.13, 5.89], [1.06, 7.42, 6.72], [6.84, 1.63, 9.94], [1.08, 0.19, 10.28], [7.48, 3.01, 6.74], [9.16, 5.68, 1.54], [3.79, 5.8, 0.32], [10.47, 2.38, 0.16], [4.49, 3.84, 9.02], [3.8, 6.52, 8.29], [7.31, 2.79, 3.97], [3.0, 4.8, 6.38], [6.2, 0.12, 2.3], [0.36, 5.28, 4.87], [8.0, 10.61, 4.99], [1.11, 0.78, 2.3], [9.36, 5.91, 7.98], [1.98, 3.05, 3.99], [5.48, 4.67, 5.44], [8.21, 5.34, 5.06], [3.34, 2.26, 6.39], [8.03, 2.69, 1.41], [3.69, 10.43, 3.08]]}}, "density": {"method": "The volume that VASP's r²SCAN+rVV10 gave after the learned potential's quench.", "known_error": "It was 4% from the measured density (root mean square) in 45 oxide glasses and dense films.", "g_per_cm3": 5.82}, "thermal_conductivity": {"method": "Calculated by the harmonic theory of Allen and Feldman, in r²SCAN+rVV10 without spin, by our plane-wave PAW DFT code. That relaxed the cell's atoms again at its volume, to 0.003 eV/Å, and found its force constants by perturbation theory, at 500 eV and Γ. They were interpolated to 4×4×4 wavevectors, with the long-ranged forces of the Born charges. A mode's diffusivity sums its couplings to the others by the heat flux, and we gave that sum's delta function a Gaussian's standard deviation of 1.2 meV, which is four spacings of the lower half of the modes. The modes have Bose–Einstein statistics, and the structure is frozen at every temperature. Anharmonicity, the long free paths of sound waves, any electrons' heat and a film's interfaces are left out.", "known_error": "It usually reads low, and it failed its check on films. For about 55 bulk oxide glasses at room temperature, it gave a median 0.8 of the measured value, and 0.65 to 1.1 for eight in ten. About a quarter of those were measured as diffusivities, which we multiplied by our own heat capacities. For 19 oxide and nitride films the median was 0.8 too, but that range was 0.5 to 1.6, and it predicted the changes between one laboratory's films no better than assuming none. In–Zn and In–Ga–Zn oxides read 0.45 to 0.75, and no oxide of Hf or Zr could be checked. Other temperatures are nearly unchecked, and the cold values can be much lower still, as Si₃N₄'s was at 100 K.", "at_300_k_w_per_m_k": 0.816, "along_x_y_and_z_at_300_k_w_per_m_k": [0.799, 0.846, 0.802], "by_temperature_w_per_m_k": {"100 K": 0.398, "150 K": 0.555, "200 K": 0.672, "250 K": 0.756, "300 K": 0.816, "400 K": 0.889, "500 K": 0.93, "600 K": 0.954}}, "dielectric_response": {"method": "Perturbation theory in r²SCAN+rVV10 by our DFT code, on a shifted 2×2×2 mesh, with the ions' part from the harmonic modes at Γ. One soft mode can dominate that part in a cell.", "known_error": "These weren't themselves checked against measurements. In 356 oxide cells both constants were a median 2% above those of a method in VASP, whose static constant erred by about 25% against measured oxides. That one was 1.6 to 1.8 times too high for five of nine films with much La or Zr, and only 0.4 to 0.6 of the four highest measured constants, those of Nb₂O₅, SrTa₂O₆, LaLuO₃ and a bismuth borate.", "electronic_dielectric_constant": 3.9, "static_dielectric_constant": 15.6, "mean_born_charges_e": {"Al": 2.94, "In": 3.2, "O": -2.07}}, "run_times": ["r²SCAN+rVV10 relaxation, perturbation theory with a field and Allen–Feldman sums in our DFT code (100 atoms): 529 s on 16 vCPUs (AMD EPYC)."]}